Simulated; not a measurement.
{"film": "amorphous In–Zn oxide (In:Zn = 1:5)", "defect": "an oxygen vacancy", "method": "Plane-wave PAW DFT in VASP 6.6.1, with the potentials In_d, Ga_d_GW, Zn, O and H, at 450 eV, in a periodic amorphous cell of about 72 metal atoms, made self-consistent at the one k-point (¼, ¼, ¼). Each run begins with a rough one in PBEsol, which in a charged cell gives a BRMIX warning, as it starts from neutral atoms. Every run is a single point at a structure that r²SCAN relaxed in our DFT code, in a cell that a learned potential had quenched. A defect's structure is a minimum from a search about one site. It needn't be the lowest there, nor its charge the stable one. The cell has one defect for about 100 O, and a uniform background cancels any charge. Its O are matched to the perfect film's by the least movement, which also names any vacant site, and a distance from the defect is from the nearest of that site and its H. r²SCAN and LAK are meta-GGAs, and HSE06 is a screened hybrid. A shift is a core electron's binding energy, as XPS sees it, less its element's mean in the perfect cell. An initial-state shift has no hole, and is that of the depth of r²SCAN's 1s level, for the metals too. A shift with the hole comes from the cost in total energy of taking an electron from one atom's O 1s, In 3d, Ga 2p or Zn 2p shell and out of the cell, while the valence electrons relax, without spin, and the atoms and the other core electrons are held. That cost less the 1s level's depth is set against its mean over eight O, or two atoms of that metal, drawn at random from the perfect cell, and the difference is added to the initial-state shift. A defect's cell is aligned with the perfect one on the levels of the half of the atoms that lie furthest from the defect. The atoms described are any hydroxyl's O, the nearest metal to any H on metal and, where electrons are trapped, the nearby metal or pair of metals whose spheres gain most s electrons in r²SCAN. Beside an H, those must also match the metals that hold the electrons in our DFT code. If that leaves no O or no metal, the most changed one is added, which is that within 4 Å whose 1s level the defect moves most, up or down. In, Ga and Zn count as bonded to O within 2.65, 2.35 and 2.5 Å, and to H within 2.45, 2.2 and 2.25, and H to O within 1.3.", "film's_making": "The film is modelled by 6 cubic, periodic and stoichiometric cells of 150 atoms, with no surface and no hydrogen of their own. A learned potential cooled each from a melt, at 30 K/ps from 1,900 to 700 K, at no pressure. Most compositions were cooled more slowly, but those like this one then tend to crystallise. 2 more of this film's cells were dropped for beginning to crystallise. r²SCAN relaxed the cells to zero pressure, though a cube keeps a shear stress of about 1 GPa, and aged them: it put a vacancy (neutral, and +2) or a proton at each O, or a hydride beside each metal atom, relaxed, undid that and relaxed again, and kept any form that was over 0.04 eV lower with no O–O or metal–metal bond. A wider search can still find lower ones. A sputtered or ALD film isn't made so, and its structure may differ.", "known_errors": "An initial-state shift can have the wrong sign beside a defect: in our first 450 or so defects, r²SCAN's hole added 0.4 to 1.0 eV at a hydroxyl, and took 0.3 to 1.0 eV from a metal with trapped electrons, 0.2 ± 0.1 from a hydride's metal and 0.1 ± 0.2 from an O beside a vacancy. Beside a charged defect that was alone, with no free carriers, the shifts would be roughly 0.2 eV higher for each positive charge and lower for each negative one, which can be 100% of them, and that isn't added. The few drawn atoms leave the zero of the shifts with a hole unsure by about 0.04 eV, or 8% of a shift of 0.5 eV. In five defects' cells, a cutoff of 600 eV or four k-points moved r²SCAN's shifts by at most 0.01 eV, or 2% of their mean size. Between gases, such shifts were within about 5% of those of PySCF with all electrons, though each metal had only two or three gases. No larger cell was tried, and no second code has repeated a film.", "lab_check": "Against hydroxyls' measured O 1s shifts in eight crystalline hydroxides and oxyhydroxides, r²SCAN's were 14% (0.16 eV) off on average, mostly too small, which passes our bar of 25%. LAK's and HSE06's were 12% off. In amorphous InGaZnO₄, ZnGa₂O₄ and ZnAl₂O₄, seven separations of O 1s from a metal's line, less the same in that metal's own oxide, were 92% (0.23 eV) off in r²SCAN, which misses that bar, though the sources themselves scatter by 0.1 to 0.3 eV. The shifts of metal–metal bonds in GaSe and InSe had the right sign and were 33% too small, but are too few for a test. No shift at a vacancy or a hydride was checked.", "series": "XPS shifts: oxygen vacancies in amorphous In–Zn oxide (In:Zn = 1:5)", "cell": {"name": "cell 1, site 141", "atoms_with_no_defect": "In12 Zn60 O78", "side_Å": 12.31, "film's_density_g/cm³": 5.92}, "charge": "0", "metals_about_the_vacant_site_in_the_perfect_film": "In3", "atoms_within_4_Å_of_the_defect_or_described_below,_by_their_numbers_in_this_cell,_xyz_in_Å": "the vacant site: 0.00 0.00 0.00; In 10: 0.04 1.68 0.54; In 2: -1.50 -0.85 0.87; In 7: 2.06 -0.68 0.85; O 72: 1.19 1.29 2.36; O 77: 2.88 1.12 0.09; O 140: -0.63 -1.02 2.88; O 102: 1.17 2.75 -0.92; Zn 19: -0.64 0.12 -3.08; O 112: 2.40 -1.87 -0.85; Zn 21: 2.28 1.33 -1.80; O 110: -2.91 0.93 0.98; O 91: 1.37 0.09 -2.97; O 123: 1.46 -2.52 1.58; Zn 25: -2.93 1.40 -0.95; O 115: -3.09 -1.35 -0.61; O 132: -0.67 -1.88 -2.82; O 127: -0.91 3.31 1.41; O 96: -2.13 1.26 -2.83; In 6: 1.58 -2.15 -2.72; Zn 18: 0.07 0.50 3.79; O 133: -2.24 -2.75 1.71", "atoms": [{"line": "O 1s of atom 123", "is": "the most changed O within 4 Å", "neighbours_(and_how_many_O_each_metal_has)": "Zn at 1.88 Å (4 O), Zn at 1.93 Å (4 O), In at 2.07 Å (5 O)", "from_the_defect_Å": 3.32, "in_the_perfect_film": "Zn at 1.88 Å (4 O), Zn at 1.92 Å (4 O), In at 2.09 Å (5 O)", "moved_from_there_Å": 0.12, "initial-state_shift_in_r²SCAN_eV": -0.4, "of_which_the_change_from_the_perfect_film_eV": 0.17, "shift_with_the_hole_eV": {"r²SCAN": -0.56, "LAK": -0.56, "HSE06": -0.56}}, {"line": "In 3d of atom 10", "is": "a metal with a share of the trapped electrons", "neighbours": "O at 2.08, 2.13 and 2.18 Å; nearest metal In at 2.98 Å", "from_the_defect_Å": 1.76, "in_the_perfect_film": "O at 2.04, 2.09, 2.09, 2.10 and 2.60 Å; nearest metal Zn at 2.92 Å", "moved_from_there_Å": 0.41, "s_electrons_gained_in_r²SCAN": 0.1, "initial-state_shift_in_r²SCAN_eV": 0.53, "of_which_the_change_from_the_perfect_film_eV": 0.41, "shift_with_the_hole_eV": {"r²SCAN": -0.08, "LAK": -0.09, "HSE06": -0.04}}, {"line": "In 3d of atom 2", "is": "a metal with a share of the trapped electrons", "neighbours": "O at 2.19, 2.20, 2.23 and 2.28 Å; nearest metal Zn at 2.91 Å", "from_the_defect_Å": 1.93, "in_the_perfect_film": "O at 2.08, 2.16, 2.17, 2.20 and 2.22 Å; nearest metal Zn at 2.84 Å", "moved_from_there_Å": 0.15, "s_electrons_gained_in_r²SCAN": 0.07, "initial-state_shift_in_r²SCAN_eV": 0.65, "of_which_the_change_from_the_perfect_film_eV": 0.51, "shift_with_the_hole_eV": {"r²SCAN": 0.06, "LAK": 0.05, "HSE06": 0.11}}], "other_atoms_within_4_Å": {"columns": "the atom (and its neighbours), its distance from the defect in Å, its initial-state shift in r²SCAN, and the change in that from the perfect film, in eV", "rows": ["In 7 (5 O) 2.33 0.30 0.42", "O 72 (In2Zn3, was InZn3) 2.94 0.09 0.15", "O 77 (InZn3, was In2Zn3) 3.09 0.03 0.03", "O 140 (InZn3) 3.12 -0.24 -0.01", "O 102 (InZn3) 3.12 0.13 -0.02", "Zn 19 (4 O) 3.15 0.27 0.08", "O 112 (In2Zn2) 3.16 -0.35 0.05", "Zn 21 (4 O) 3.19 0.20 -0.01", "O 110 (InZn3) 3.20 0.18 -0.09", "O 91 (InZn3) 3.28 0.23 0.02", "Zn 25 (4 O) 3.38 0.12 0.01", "O 115 (In2Zn2) 3.42 -0.08 0.02", "O 132 (In2Zn2) 3.46 0.06 0.04", "O 127 (InZn3) 3.71 -0.04 -0.12", "O 96 (InZn3) 3.76 0.18 0.01", "In 6 (6 O) 3.82 -0.22 0.05", "Zn 18 (4 O) 3.82 0.04 0.07", "O 133 (InZn3) 3.94 -0.08 -0.02"]}, "initial-state_shifts_in_r²SCAN_of_the_cell's_77_O": {"mean_change_from_the_perfect_film_of_the_13_within_4_Å_eV": 0.02, "greatest_eV": {"here": 0.98, "at_the_same_sites_in_the_perfect_film": 1.0}, "number_over_+0.8_eV": {"here": 1, "at_the_same_sites_in_the_perfect_film": 1}}, "mean_seconds_for_one_hole_on_16_vCPUs,_with_the_last_two_starting_from_r²SCAN's_orbitals": {"the start in PBEsol": 165, "r²SCAN": 233, "LAK": 311, "HSE06": 1825}, "run_times": ["r²SCAN ground state, with core levels and field gradients, in VASP, 2 runs (149 to 150 atoms): 479 to 533 s each on 16 vCPUs (AMD EPYC).", "single points with a core hole in r²SCAN, then LAK, then HSE06, in VASP, 3 runs (149 atoms): 2,135 to 3,193 s each on 16 vCPUs (AMD EPYC, Intel Xeon).", "LAK ground state, with core levels and field gradients, in VASP (149 atoms): 489 s on 16 vCPUs (Intel Xeon).", "HSE06 ground state, with core levels and field gradients, in VASP (149 atoms): 1,940 s on 16 vCPUs (AMD EPYC)."]}